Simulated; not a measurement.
{"formula": "Ta2NbRh", "space_group": "P4_2/mmc", "property": "electric field gradients and quadrupole couplings", "method": {"name": "r²SCAN", "program": "dft", "known_error": "In our tests on 74 crystals, 83 quadrupole couplings of various elements lay typically 10% from the measured ones, and within 25% four times in five, though small ones can be far off."}, "notes": ["The gradients are for atoms at rest. Vzz is the tensor's principal value of largest size. A coupling is the size of eQVzz/h, for the isotope's tabulated quadrupole moment Q (Stone, IAEA, INDC(NDS)-0833, 2021).", "Spin–orbit coupling is left out, which can move the gradients at and beside Ta. In our tests it moved some heavy elements' by next to nothing, and Bi's in Bi₂Se₃ by over half."], "caution": "Some of these results are doubtful; see the notes after them.", "values": {"sites": {"Ta": {"Vzz_1e21_V_per_m2": 16.6, "asymmetry": 0.37, "isotope": "181Ta", "quadrupole_coupling_size_MHz": 1276, "highest_NQR_line_MHz": 270}, "Nb": {"Vzz_1e21_V_per_m2": 11.1, "asymmetry": 0.0, "Vzz_axis": "along c (towards a neighbouring Nb)", "isotope": "93Nb", "quadrupole_coupling_size_MHz": 85.6, "highest_NQR_line_MHz": 14.3}, "Rh": {"Vzz_1e21_V_per_m2": 1.7, "asymmetry": 0.4}}}, "structure": {"cell": {"a": 5.161, "c": 5.103}, "sites": [["Ta", "4j", 0.2492, 0, 0], ["Nb", "2f", 0.5, 0.5, 0.25], ["Rh", "2c", 0, 0.5, 0]], "relaxed_in": "r²SCAN", "starting_structure": "a calculated one from the Open Quantum Materials Database"}, "ground_state": {"method": "r²SCAN", "program": "dft", "energy_above_hull_meV_per_atom": 0, "magnetic_order": "none"}, "notes_on_the_results": {"notes": ["By Löwdin's projections, Nb's d orbitals hold 4.34 electrons, and dxy + dx²−y² − (dxz + dyz)/2 − dz² is −0.38, with z along the axis of Vzz. These counts move charge from anions to cations, so they compare only between sites with like neighbours, and to about 0.03 electron. A positive imbalance makes Vzz more positive, but uneven p orbitals, which aren't counted, often outweigh it.", "At Ta and Rh, a coarser mesh of k-points may change the gradient by up to a quarter, or by 0.04 × 10²¹ V/m² where it is small."]}, "run_times": {"this_property": ["r²SCAN single point with electric field gradients (8 atoms, 2,816 k-points): 17 s on 16 vCPUs (AMD EPYC).", "r²SCAN single point with electric field gradients (8 atoms, 1,372 k-points): 22 s on 4 vCPUs (AMD EPYC).", "r²SCAN single point (8 atoms, 640 k-points): 18 s on 4 vCPUs (AMD EPYC).", "Together these used 7.2 vCPU-minutes."]}}